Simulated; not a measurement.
{"formula": "Cs3SrPu2O9", "space_group": "Cm", "property": "relaxed structure and formation energy", "method": {"name": "r²SCAN", "program": "dft", "known_error": "On compounds of Pa to Cm in our tests, with or without rVV10, it missed over 50 measured formation enthalpies by 0.07 to 0.08 eV per atom and 147 volumes by 2.2% on average."}, "notes": ["A learned potential took the relaxation's first steps, and DFT finished it. No distortion of lower symmetry was looked for, except any that an order of spins or orbitals brings, so the crystal may be unstable against one.", "The values with spin–orbit coupling rest on a further run, with no atom moved and the spins started along c. All the others leave it out. With Pa to Cm we haven't tested the coupling's effect on the formation energy against measurement, and it can differ much between functionals and between programs.", "The hull is built from a list of measured and predicted phases of these elements, in the same method. Most of those were relaxed by a learned potential and then loosely by DFT, which in a few left the potential's cell as it was.", "In our tests the cohesive energies of Th to Cm missed by up to 1 eV per atom.", "The density takes Pu's mass number as 244.", "A label such as Cs1 counts that element's sites, in the structure's order.", "The formation energy is relative to bcc Cs, fcc Sr (ferromagnetic in r²SCAN, unlike the real metal; the moments lower that metal by about 8 meV per Sr atom), distorted δ-Pu (not its usual form, antiferromagnetic in r²SCAN, unlike the real metal) and O₂ molecules.", "Our list of phases has no other structure of this formula, so none was compared.", "A partly filled 5f shell has several states in r²SCAN, and a calculation can end in one that is up to 0.1 eV per atom above the lowest, with another gap and another ranking of the magnetic orders. An order of the 5f electrons can distort a crystal far more here than it really does: in our tests it strained a cubic one by 3.5%.", "The moments on plutonium are the spins alone, without the orbital moment, which opposes the spin and is usually as large or larger. The real moments on plutonium, and their order, may be quite different, or they may vanish.", "Plutonium has no stable isotope, so this crystal is radioactive.", "Its gap is called direct or indirect in the zone of the magnetic cell, which is twice as large as the crystal's primitive cell and folds its bands. r²SCAN puts the filled 5f levels of plutonium too high and the empty ones too low, so the real gap may be much wider than r²SCAN's, as it was by 1.5 to 2 eV in our tests of three dioxides.", "With spin–orbit coupling a gap in r²SCAN is usually too narrow, so it needn't be nearer the real one than the gap without.", "r²SCAN can choose the wrong magnetic order, or give one to a crystal that really has none."], "caution": "Some of these results are doubtful; see the notes after them.", "structure": {"cell": {"a": 11.022, "b": 6.275, "c": 7.756, "beta": 90.99}, "sites": [["Cs", "2a", 0, 0, 0], ["Cs", "2a", 0.3317, 0, 0.6828], ["Cs", "2a", 0.6651, 0, 0.3418], ["Sr", "2a", 0.662, 0, 0.8459], ["Pu", "2a", 0.338, 0, 0.183], ["Pu", "2a", 0.9974, 0, 0.4974], ["O", "2a", 0.1391, 0, 0.355], ["O", "2a", 0.4866, 0, 0.0322], ["O", "2a", 0.8577, 0, 0.6379], ["O", "4b", 0.0719, 0.2218, 0.6466], ["O", "4b", 0.2626, 0.2196, 0.0396], ["O", "4b", 0.4131, 0.2454, 0.3404]], "relaxed_in": "r²SCAN", "before_relaxation": {"source": "a calculated one from the Alexandria database", "space_group": "P-3m1", "cell": {"a": 6.341, "c": 7.802}, "sites": [["Cs", "1a", 0, 0, 0], ["Cs", "2d", "1/3", "2/3", 0.3416], ["Sr", "1b", 0, 0, 0.5], ["Pu", "2d", "1/3", "2/3", 0.847], ["O", "3e", 0.5, 0, 0], ["O", "6i", 0.1868, 0.8132, 0.6981]]}}, "values": {"formation_energy_eV_per_atom": -2.491, "energy_above_hull_meV_per_atom": 49, "cohesive_energy_eV_per_atom": 4.88, "band_gap_eV": 0.74, "gap_is_direct": false, "least_direct_gap_eV": 0.84, "density_g_per_cm3": 6.93, "volume_Å3_per_atom": 17.88, "magnetic_order": "antiferromagnetic", "kind_of_order_is_decided_in_this_method": true, "net_moment_μB_per_formula_unit": 0.0, "formation_energy_with_spin_orbit_eV_per_atom": -2.56, "band_gap_with_spin_orbit_eV": 0.6, "dimensions_of_bonding": 3, "is_polar": true, "nearest_neighbours_Å": {"Pu–O": 1.9, "Sr–O": 2.43, "Cs–O": 3.08}, "neighbours": {"Cs1 and Cs2": "12 O at 3.13 to 3.28 Å [CsO₁₂ cuboctahedron]", "Cs3": "12 O at 3.08 to 3.18 Å [CsO₁₂ cuboctahedron]", "Sr": "6 O at 2.43 to 2.72 Å [SrO₆ octahedron, uneven bonds, angles 87 to 93°]", "Pu1": "6 O (5 at 1.95 to 2.12 and 1 at 2.59 Å) [PuO₆ octahedron, uneven bonds, angles 86 to 93°]", "Pu2": "6 O at 1.90 to 2.20 Å [PuO₆ octahedron, uneven bonds]", "O1": "2 Pu at 1.93 and 2.59 Å (176° apart) and 4 Cs (1 at 3.13, 2 at 3.15 and 1 at 3.28 Å)", "O2, O3, O4 and O5": "1 Pu at 1.90 to 2.03 Å, 1 Sr at 2.43 to 2.72 Å and 4 Cs at 3.08 to 3.22 Å", "O6": "2 Pu at 2.12 and 2.20 Å (178° apart) and 4 Cs at 3.17 to 3.24 Å"}, "shortest_distances_of_other_pairs_Å": {"Cs–Pu": 3.79, "Cs–Sr": 3.81}, "lowest_mixture_of_other_formulas": [{"formula": "Cs2PuO4", "space_group": "I4/mmm", "share_of_atoms": 0.583, "formation_energy_eV_per_atom": -2.454, "structure_is_from": "the Materials Project"}, {"formula": "Sr2PuO5", "space_group": "P2_1/c", "share_of_atoms": 0.267, "formation_energy_eV_per_atom": -3.071, "structure_is_by_analogy": true}, {"formula": "CsPuO4", "space_group": "P2_1/c", "share_of_atoms": 0.1, "formation_energy_eV_per_atom": -2.418, "structure_is_by_analogy": true}, {"formula": "CsO2", "space_group": "C2/c", "share_of_atoms": 0.05, "formation_energy_eV_per_atom": -0.957, "structure_is_from": "our own calculations"}], "energy_above_that_mixture_meV_per_atom": 49}, "notes_on_the_results": {"notes": ["The crystal's relaxation began in space group P-3m1 with 15 atoms in the primitive cell, and didn't keep that symmetry.", "Through its 6 O, Sr shares corners with 6 Pu. Through its 6 O, each Pu shares corners with 3 Sr and 3 Pu (Pu–O–Pu 176 to 178°). That count leaves out Cs.", "The starting structure's symmetry leaves electrons in a partly filled degenerate level, so strains that split it were tried too, and led to this state.", "Spin–orbit coupling, which the search of orders leaves out, splits an f shell's levels by itself, so the real crystal may gain nothing by distorting."]}, "run_times": {"relaxation_and_ground_state": ["The learned potential PET-OMat, first guess at the structure, which DFT may not use (15 atoms): 10 s on 4 vCPUs (AMD EPYC).", "r²SCAN single point, 6 runs (15 atoms): from 6 s (135 k-points, light settings) to 45 s (135 k-points, spin-polarised, light settings) on 4 vCPUs (AMD EPYC), summing to 2.1 min.", "r²SCAN single point, 43 runs (spin-polarised): from 9 s to 4.2 min (both of those: 30 atoms, 72 k-points, light settings) on 16 vCPUs, summing to 35 min.", "r²SCAN relaxation, 7 runs (spin-polarised): from 25 s (15 atoms, 144 k-points, 4 steps) to 5.3 min (30 atoms, 50 k-points, 7 steps) on 16 vCPUs, summing to 15 min.", "r²SCAN single point with band energies, 3 runs (30 atoms, spin-polarised): from 29 s (24 k-points, bands at 13 k-points) to 4.5 min (72 k-points, bands at 105 k-points) on 16 vCPUs, summing to 7.6 min.", "r²SCAN+SOC single point with band energies, 2 runs (30 atoms, 24 k-points): 4.0 min (bands at 13 k-points) and 66 min (with a search for the band edges over many further k-points) on 16 vCPUs (AMD EPYC).", "Together these used 34 vCPU-hours."]}}